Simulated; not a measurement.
{"formula": "U2O2IBr", "space_group": "P4mm", "property": "Bader charges", "method": {"name": "r²SCAN+rVV10, with Bader's analysis of the density", "program": "our DFT code", "known_error": "In our tests on over 100 crystals, our DFT code's and VASP's mean charges of an element differed by 0.01 e in the median, and by about 0.3 e at most, in perchlorates, where our DFT code's match a calculation with all the electrons."}, "notes": ["A Bader charge is not an oxidation state: in a salt it's usually smaller, and in an alloy it also counts how the atoms share the space.", "Our own script averages the atoms' charges, and gives any maximum of the density on a bond between two like atoms of a non-metal or metalloid to those atoms.", "The values leave out spin–orbit coupling.", "The remaining notes are on the crystal's structure and ground state.", "A partly filled 5f shell has several states in r²SCAN, and a calculation can end in one that is up to 0.1 eV per atom above the lowest, with another gap and another ranking of the magnetic orders.", "The ground state's moments on uranium are the spins alone, without the orbital moments that spin–orbit coupling brings. The real moments on uranium, and their order, may be quite different, or they may vanish.", "r²SCAN puts the filled 5f levels of uranium too high and the empty ones too low, so the real gap may be much wider than r²SCAN's, as it was by 1.5 to 2 eV in our tests of three dioxides.", "With spin–orbit coupling a gap in r²SCAN+rVV10 is usually too narrow, so it needn't be nearer the real one than the gap without.", "r²SCAN+rVV10 can choose the wrong magnetic order, or give one to a crystal that really has none."], "caution": "The crystal's structure or ground state is in some doubt; see the notes after the results.", "values": {"mean_charges_e": {"U": 2.07, "O": -1.36, "I": -0.68, "Br": -0.75}, "mean_basin_volumes_Å3": {"U": 20.3, "O": 12.0, "I": 39.4, "Br": 31.8}}, "structure": {"cell": {"a": 4.016, "c": 8.438}, "sites": [["U", "1a", 0, 0, 0], ["U", "1b", 0.5, 0.5, 0.2957], ["O", "2c", 0.5, 0, 0.1494], ["I", "1a", 0, 0, 0.5094], ["Br", "1b", 0.5, 0.5, 0.8262]], "relaxed_in": "r²SCAN+rVV10", "starting_structure": "a calculated one from the Open Quantum Materials Database"}, "ground_state": {"method": "r²SCAN+rVV10", "program": "our DFT code", "energy_above_hull_meV_per_atom": 6, "magnetic_order": "antiferromagnetic"}, "notes_on_the_results": {"notes": ["The remaining notes are on the crystal's structure and ground state.", "In its magnetic order, a distortion strains the crystal by up to 2.0%, which is averaged out in the structure that is given."]}, "run_times": {"this_property": ["Our DFT code, r²SCAN+rVV10 single point with Bader charges (12 atoms, 192 k-points, spin-polarised): 3.8 min on 16 vCPUs (Intel Xeon)."]}}